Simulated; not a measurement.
{"material": "monolayer InSe on 1T-TaS₂", "family": "contacts to monolayer semiconductors", "design": {"channel": "InSe", "contact": "1T-TaS2", "face": null}, "system": "monolayer InSe on 1T-TaS₂", "channel": "InSe", "contact": "1T-TaS₂", "contact_structure": "1T", "contact_face": "(0001)", "method": "One unstrained sheet on a slab of the contact, relaxed in r²SCAN+rVV10 by our DFT code, with 0.1 eV of Gaussian smearing, from a structure that the learned potential PET-MAD had chosen and relaxed. The free sheet's HSE06 band edges, with spin–orbit shifts from r²SCAN in VASP, are placed by the electrostatic potential at the sheet's innermost atoms. The values are the cells' weighted mean.", "check_against_measurements": {"summary": "Against published spectra of 18 monolayers on clean conductors (such as those of Bruix et al.), hole barriers were 0.20 eV off (root mean square, and 0.64 at worst), and the change from one channel to another 0.13 eV off, while three monolayer transistors' electron barriers (Xing et al. and Liu et al.) were 0.16 to 0.63 eV under the calculated ones. The change from one contact to another is much less sure: in those spectra it was 0.23 eV off, no better than predicting no change (0.20), and in devices, mostly of thicker flakes that were calculated as one sheet, it was 0.34 eV off against 0.42, a gain that rests on one laboratory's series, with only 5 of 14 large calculated changes measured at half their size or more. One more measured contact gave no result, as its relaxation didn't settle. A later comparison, with one spectrum each of MoSSe, WSSe, PtTe₂, phosphorene, arsenene and PbI₂ (such as that of Sakano et al.), was worse: their hole barriers were 0.38 eV off (0.73 for phosphorene), and a change of channel 0.41 eV, against 0.73 for predicting none. Beyond those, only the dichalcogenides of Mo and W, PtSe₂, InSe and GaSe were compared. The other properties, the metallic compounds and most of the other contacts weren't.", "properties": {"electron barrier": {"bar": "missed, with an error of 0.23 eV in a change of contact in spectra, against 0.20 for predicting no change, though it met the bar in devices and, over all the spectra, for a change of channel", "least_change_taken_as_resolved": "0.45 eV"}, "hole barrier": {"bar": "missed, with an error of 0.23 eV in a change of contact in spectra, against 0.20 for predicting no change, though it met the bar in devices and, over all the spectra, for a change of channel", "least_change_taken_as_resolved": "0.45 eV"}}, "failed": {"a barrier's change between two contacts, against spectra": "an error in a change of 0.23 eV, against a bar of 0.40 and 0.20 for predicting no change, though it beat that against devices"}}, "limits": "This is an ideal, clean and static contact to an undoped sheet, unlike a metal that is evaporated straight onto one. The free sheet's edges are moved rigidly, which leaves out the contact's screening of the gap and the mixing of their states. Barriers read from transistors can be far lower. Only pure Fe, Co and Ni have spin, and no charge density wave is looked for. The sheet can shift one thin slab's work function by up to about 0.3 eV.", "definitions": "The electron barrier is the sheet's conduction edge less the Fermi level, and the hole barrier the Fermi level less its valence edge. The spacing is between the two facing planes of atoms. The work of separation parts the two without letting either relax.", "free_sheet": {"structure": "GaSe type", "lattice_A": [4.007, 4.007], "ionisation_energy_eV": 6.473, "electron_affinity_eV": 4.061}, "values": {"electron_barrier_eV": 1.047, "hole_barrier_eV": 1.365, "work_function_of_slab_underside_eV": 5.196, "vacuum_level_change_on_adding_sheet_eV": -0.082, "rigid_work_of_separation_J_per_m2": 0.253, "spacing_between_outer_planes_A": 3.292}, "cells": [{"contact_thickness": "2 layers", "contact_strains": [-0.0093, -0.0093], "area_A2": 125.15, "weight": 0.77, "values": {"electron_barrier_eV": 1.048, "hole_barrier_eV": 1.364, "work_function_of_slab_underside_eV": 5.188, "vacuum_level_change_on_adding_sheet_eV": -0.074, "rigid_work_of_separation_J_per_m2": 0.257, "spacing_between_outer_planes_A": 3.283}, "largest_force_eV_per_A": 0.038, "structure_from_learned_potential": {"cell_A": [[12.021, 0.0, 0.0], [-6.011, 10.411, 0.0], [0.0, 0.0, 31.956]], "symbols": ["In", "In", "Se", "Se", "In", "In", "Se", "Se", "In", "In", "Se", "Se", "In", "In", "Se", "Se", "In", "In", "Se", "Se", "In", "In", "Se", "Se", "In", "In", "Se", "Se", "In", "In", "Se", "Se", "In", "In", "Se", "Se", "S", "S", "S", "S", "S", "S", "S", "S", "S", "S", "S", "S", "S", "Ta", "Ta", "Ta", "Ta", "Ta", "Ta", "Ta", "Ta", "Ta", "Ta", "Ta", "Ta", "Ta", "S", "S", "S", "S", "S", "S", "S", "S", "S", "S", "S", "S", "S", "S", "S", "S", "S", "S", "S", "S", "S", "S", "S", "S", "S", "S", "Ta", "Ta", "Ta", "Ta", "Ta", "Ta", "Ta", "Ta", "Ta", "Ta", "Ta", "Ta", "Ta", "S", "S", "S", "S", "S", "S", "S", "S", "S", "S", "S", "S", "S"], "positions_A": [[7.699, 1.83, 23.659], [7.701, 1.818, 20.861], [7.696, 4.144, 24.945], [7.709, 4.129, 19.592], [5.698, 5.305, 23.653], [5.703, 5.297, 20.852], [5.702, 7.618, 24.942], [5.718, 7.62, 19.594], [3.698, 8.774, 23.66], [3.703, 8.769, 20.861], [3.698, 11.09, 24.939], [3.694, 11.078, 19.581], [11.707, 1.838, 23.646], [11.708, 1.832, 20.845], [11.707, 4.148, 24.941], [11.703, 4.156, 19.588], [9.698, 5.307, 23.668], [9.702, 5.3, 20.87], [9.706, 7.619, 24.956], [9.714, 7.609, 19.588], [7.707, 8.78, 23.666], [7.717, 8.772, 20.867], [7.695, 11.096, 24.944], [7.706, 11.085, 19.586], [15.713, 1.841, 23.667], [15.71, 1.834, 20.87], [15.714, 4.158, 24.944], [15.704, 4.15, 19.597], [13.708, 5.314, 23.662], [13.707, 5.314, 20.863], [13.715, 7.625, 24.951], [13.715, 7.629, 19.585], [11.708, 8.776, 23.668], [11.709, 8.768, 20.87], [11.705, 11.092, 24.949], [11.695, 11.08, 19.597], [-0.01, 0.037, 16.385], [3.252, 0.792, 16.302], [0.925, 3.18, 16.376], [-1.372, 5.618, 16.314], [-3.733, 8.061, 16.269], [6.541, 1.624, 16.248], [4.18, 3.971, 16.165], [1.84, 6.348, 16.256], [-0.452, 8.809, 16.341], [9.748, 2.415, 16.381], [7.429, 4.841, 16.177], [5.051, 7.225, 16.178], [2.767, 9.621, 16.3], [1.338, 1.342, 14.778], [4.678, 1.93, 14.754], [2.166, 4.392, 14.73], [-0.028, 6.992, 14.75], [-2.242, 9.333, 14.754], [8.082, 2.898, 14.737], [5.558, 5.35, 14.702], [3.034, 7.806, 14.762], [0.885, 10.094, 14.75], [-0.887, 3.703, 14.781], [-3.077, 6.295, 14.766], [6.429, 8.758, 14.746], [10.219, 0.601, 14.783], [-0.451, 1.878, 13.207], [2.808, 2.62, 13.242], [0.452, 5.074, 13.213], [-1.816, 7.512, 13.143], [-4.146, 9.9, 13.225], [6.059, 3.445, 13.283], [3.656, 5.869, 13.281], [1.35, 8.288, 13.145], [5.106, 0.232, 13.14], [9.295, 4.335, 13.246], [6.958, 6.737, 13.286], [4.572, 9.092, 13.258], [8.347, 1.065, 13.23], [0.0, 0.0, 10.061], [3.236, 0.801, 10.061], [0.925, 3.203, 10.061], [-1.387, 5.606, 10.061], [-3.699, 8.008, 10.061], [6.473, 1.602, 10.061], [4.161, 4.004, 10.061], [1.849, 6.407, 10.061], [-0.462, 8.809, 10.061], [9.71, 2.402, 10.061], [7.398, 4.805, 10.061], [5.086, 7.208, 10.061], [2.774, 9.61, 10.061], [1.387, 1.335, 8.536], [4.624, 2.136, 8.536], [2.312, 4.538, 8.536], [0.0, 6.941, 8.536], [-2.312, 9.343, 8.536], [7.86, 2.936, 8.536], [5.548, 5.339, 8.536], [3.236, 7.741, 8.536], [0.925, 10.144, 8.536], [-0.925, 3.737, 8.536], [-3.236, 6.14, 8.536], [6.473, 8.542, 8.536], [10.172, 0.534, 8.536], [-0.462, 1.869, 7.0], [2.774, 2.669, 7.0], [0.462, 5.072, 7.0], [-1.849, 7.474, 7.0], [-4.161, 9.877, 7.0], [6.011, 3.47, 7.0], [3.699, 5.873, 7.0], [1.387, 8.275, 7.0], [5.086, 0.267, 7.0], [9.247, 4.271, 7.0], [6.935, 6.674, 7.0], [4.624, 9.076, 7.0], [8.322, 1.068, 7.0]]}, "structure_after_dft": {"cell_A": [[12.021, 0.0, 0.0], [-6.011, 10.411, 0.0], [0.0, 0.0, 31.956]], "symbols": ["In", "In", "Se", "Se", "In", "In", "Se", "Se", "In", "In", "Se", "Se", "In", "In", "Se", "Se", "In", "In", "Se", "Se", "In", "In", "Se", "Se", "In", "In", "Se", "Se", "In", "In", "Se", "Se", "In", "In", "Se", "Se", "S", "S", "S", "S", "S", "S", "S", "S", "S", "S", "S", "S", "S", "Ta", "Ta", "Ta", "Ta", "Ta", "Ta", "Ta", "Ta", "Ta", "Ta", "Ta", "Ta", "Ta", "S", "S", "S", "S", "S", "S", "S", "S", "S", "S", "S", "S", "S", "S", "S", "S", "S", "S", "S", "S", "S", "S", "S", "S", "S", "S", "Ta", "Ta", "Ta", "Ta", "Ta", "Ta", "Ta", "Ta", "Ta", "Ta", "Ta", "Ta", "Ta", "S", "S", "S", "S", "S", "S", "S", "S", "S", "S", "S", "S", "S"], "positions_A": [[7.694, 1.826, 23.569], [7.692, 1.812, 20.784], [7.691, 4.144, 24.839], [7.697, 4.134, 19.534], [5.69, 5.311, 23.568], [5.691, 5.312, 20.785], [5.702, 7.626, 24.84], [5.712, 7.63, 19.518], [3.694, 8.782, 23.572], [3.701, 8.787, 20.787], [3.691, 11.094, 24.849], [3.693, 11.089, 19.498], [11.701, 1.839, 23.565], [11.702, 1.839, 20.779], [11.7, 4.152, 24.844], [11.694, 4.159, 19.52], [9.695, 5.314, 23.578], [9.697, 5.314, 20.795], [9.698, 7.625, 24.857], [9.711, 7.617, 19.5], [7.706, 8.786, 23.566], [7.716, 8.79, 20.779], [7.696, 11.099, 24.842], [7.694, 11.101, 19.495], [15.708, 1.844, 23.563], [15.702, 1.847, 20.776], [15.705, 4.157, 24.841], [15.696, 4.17, 19.515], [13.7, 5.318, 23.571], [13.695, 5.328, 20.787], [13.708, 7.63, 24.848], [13.708, 7.647, 19.517], [11.699, 8.781, 23.577], [11.696, 8.784, 20.792], [11.695, 11.096, 24.848], [11.688, 11.087, 19.5], [-0.005, 0.037, 16.271], [3.251, 0.769, 16.15], [0.914, 3.208, 16.324], [-1.364, 5.603, 16.358], [-3.708, 8.006, 16.2], [6.551, 1.612, 16.175], [4.18, 3.977, 16.073], [1.829, 6.353, 16.279], [-0.42, 8.778, 16.292], [9.753, 2.441, 16.306], [7.44, 4.831, 16.185], [5.075, 7.2, 16.117], [2.796, 9.584, 16.236], [1.293, 1.467, 14.7], [4.708, 1.981, 14.698], [2.137, 4.485, 14.669], [-0.067, 6.869, 14.707], [-2.168, 9.18, 14.703], [8.064, 3.007, 14.669], [5.642, 5.338, 14.649], [3.053, 7.65, 14.704], [0.928, 10.064, 14.704], [-0.918, 3.823, 14.714], [-3.037, 6.157, 14.704], [6.47, 8.715, 14.683], [10.1, 0.62, 14.736], [-0.495, 1.885, 13.176], [2.798, 2.655, 13.185], [0.437, 5.07, 13.08], [-1.815, 7.454, 13.054], [-4.126, 9.913, 13.22], [6.057, 3.444, 13.186], [3.688, 5.849, 13.2], [1.345, 8.238, 13.134], [5.098, 0.208, 13.122], [9.296, 4.298, 13.084], [6.982, 6.721, 13.214], [4.573, 9.083, 13.248], [8.302, 1.061, 13.176], [0.0, 0.0, 10.213], [3.236, 0.801, 10.213], [0.925, 3.203, 10.213], [-1.387, 5.606, 10.213], [-3.699, 8.008, 10.213], [6.473, 1.602, 10.213], [4.161, 4.004, 10.213], [1.849, 6.407, 10.213], [-0.462, 8.809, 10.213], [9.71, 2.402, 10.213], [7.398, 4.805, 10.213], [5.086, 7.208, 10.213], [2.774, 9.61, 10.213], [1.387, 1.335, 8.683], [4.624, 2.136, 8.683], [2.312, 4.538, 8.683], [0.0, 6.941, 8.683], [-2.312, 9.343, 8.683], [7.86, 2.936, 8.683], [5.548, 5.339, 8.683], [3.236, 7.741, 8.683], [0.925, 10.144, 8.683], [-0.925, 3.737, 8.683], [-3.236, 6.14, 8.683], [6.473, 8.542, 8.683], [10.172, 0.534, 8.683], [-0.462, 1.869, 7.147], [2.774, 2.669, 7.147], [0.462, 5.072, 7.147], [-1.849, 7.474, 7.147], [-4.161, 9.877, 7.147], [6.011, 3.47, 7.147], [3.699, 5.873, 7.147], [1.387, 8.275, 7.147], [5.086, 0.267, 7.147], [9.247, 4.271, 7.147], [6.935, 6.674, 7.147], [4.624, 9.076, 7.147], [8.322, 1.068, 7.147]]}}, {"contact_thickness": "2 layers", "contact_strains": [0.0311, 0.0311], "area_A2": 41.72, "weight": 0.23, "values": {"electron_barrier_eV": 1.045, "hole_barrier_eV": 1.367, "work_function_of_slab_underside_eV": 5.224, "vacuum_level_change_on_adding_sheet_eV": -0.11, "rigid_work_of_separation_J_per_m2": 0.238, "spacing_between_outer_planes_A": 3.324}, "largest_force_eV_per_A": 0.005, "structure_from_learned_potential": {"cell_A": [[0.0, 6.941, 0.0], [-6.011, -3.47, 0.0], [0.0, 0.0, 31.732]], "symbols": ["In", "In", "Se", "Se", "In", "In", "Se", "Se", "In", "In", "Se", "Se", "S", "S", "S", "S", "Ta", "Ta", "Ta", "Ta", "S", "S", "S", "S", "S", "S", "S", "S", "Ta", "Ta", "Ta", "Ta", "S", "S", "S", "S"], "positions_A": [[-9.595, 0.494, 23.43], [-9.584, 0.49, 20.629], [-9.598, 2.801, 24.727], [-9.614, 2.804, 19.349], [-5.602, 0.476, 23.453], [-5.599, 0.462, 20.658], [-5.601, 2.81, 24.698], [-5.589, 2.781, 19.397], [-7.612, 3.967, 23.421], [-7.611, 3.964, 20.619], [-7.609, 6.267, 24.732], [-7.591, 6.274, 19.336], [-0.0, 3.496, 16.038], [-3.012, 1.756, 16.038], [-0.008, 0.03, 16.023], [-3.005, -1.719, 16.029], [-1.014, 1.765, 14.567], [-4.013, 0.022, 14.569], [-1.007, 5.23, 14.563], [-4.016, 3.493, 14.563], [-5.014, -1.713, 13.106], [-2.008, 0.023, 13.106], [-5.011, 1.752, 13.106], [-2.008, 3.492, 13.106], [0.0, 3.47, 9.926], [-3.005, 1.735, 9.926], [0.0, 0.0, 9.926], [-3.005, -1.735, 9.926], [-1.002, 1.735, 8.464], [-4.007, 0.0, 8.464], [-1.002, 5.205, 8.464], [-4.007, 3.47, 8.464], [-5.009, -1.735, 7.0], [-2.004, 0.0, 7.0], [-5.009, 1.735, 7.0], [-2.004, 3.47, 7.0]]}, "structure_after_dft": {"cell_A": [[0.0, 6.941, 0.0], [-6.011, -3.47, 0.0], [0.0, 0.0, 31.732]], "symbols": ["In", "In", "Se", "Se", "In", "In", "Se", "Se", "In", "In", "Se", "Se", "S", "S", "S", "S", "Ta", "Ta", "Ta", "Ta", "S", "S", "S", "S", "S", "S", "S", "S", "Ta", "Ta", "Ta", "Ta", "S", "S", "S", "S"], "positions_A": [[-9.6, 0.486, 23.334], [-9.596, 0.488, 20.547], [-9.604, 2.797, 24.616], [-9.618, 2.807, 19.276], [-5.606, 0.476, 23.35], [-5.609, 0.472, 20.569], [-5.601, 2.803, 24.602], [-5.598, 2.786, 19.304], [-7.608, 3.962, 23.333], [-7.612, 3.966, 20.546], [-7.609, 6.265, 24.626], [-7.601, 6.274, 19.258], [0.008, 3.483, 15.962], [-3.006, 1.742, 15.963], [-0.001, 0.018, 15.944], [-2.998, -1.732, 15.953], [-1.002, 1.752, 14.484], [-4.002, 0.008, 14.484], [-0.996, 5.214, 14.483], [-4.004, 3.477, 14.484], [-5.006, -1.725, 13.013], [-2.0, 0.011, 13.013], [-5.004, 1.743, 13.011], [-2.002, 3.482, 13.01], [0.0, 3.47, 10.117], [-3.005, 1.735, 10.117], [0.0, 0.0, 10.117], [-3.005, -1.735, 10.117], [-1.002, 1.735, 8.647], [-4.007, 0.0, 8.647], [-1.002, 5.205, 8.647], [-4.007, 3.47, 8.647], [-5.009, -1.735, 7.174], [-2.004, 0.0, 7.174], [-5.009, 1.735, 7.174], [-2.004, 3.47, 7.174]]}}], "notes_on_the_results": {"notes": ["in the first cell, the contact's top layer has distorted, by up to 0.21 Å, as in a charge density wave that fits this cell or by the sheet's pull, while the slab's bottom was held flat, so the barriers and the step in the vacuum level include any change that this makes in the contact"]}, "run_times": ["starting structure from the learned potential PET-MAD, 2 runs (36 to 114 atoms): 27 to 115 s each on 16 vCPUs (AMD EPYC).", "r²SCAN+rVV10 relaxation in our DFT code (114 atoms): 1,624 s on 60 vCPUs (AMD EPYC).", "r²SCAN+rVV10 single point in our DFT code (114 atoms): 526 s on 60 vCPUs (AMD EPYC).", "r²SCAN+rVV10 single points on the whole and its two parts in our DFT code (114 atoms): 142 s on 60 vCPUs (AMD EPYC).", "r²SCAN+rVV10 relaxation in our DFT code (36 atoms): 197 s on 16 vCPUs (AMD EPYC).", "r²SCAN+rVV10 single point in our DFT code (36 atoms): 155 s on 16 vCPUs (Intel Xeon).", "r²SCAN+rVV10 single points on the whole and its two parts in our DFT code (36 atoms): 55 s on 16 vCPUs (AMD EPYC)."]}